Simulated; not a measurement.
{"formula": "NaGdCr2O8", "space_group": "I-4m2", "property": "magnetic ground state among collinear orders", "method": {"name": "r²SCAN", "program": "dft", "known_error": "On compounds whose moments are Gd's in our tests, it told rightly whether a magnet has a net moment or is an antiferromagnet in 74 of 88, and gave a net moment to 14 of the 68 antiferromagnets. Its competing phases and elements may have used any of our builds. Put on one zero, their energies agreed within 0.13 meV per atom in nine of ten, but about one magnetic run in fifty ended in another state."}, "notes": ["The moments are spins alone, and a site's is that within a sphere whose radius is about 0.4 of its atom's shortest bond.", "The gap in r²SCAN is typically 20 to 30% too narrow, by our tests."], "caution": "Some of these results are doubtful; see the notes after them.", "values": {"magnetic_order": "ferromagnetic", "kind_of_order_is_decided_in_this_method": false, "net_moment_μB_per_formula_unit": 7.0, "magnetisation_T": 0.5, "site_moments_μB": {"Gd": 6.88}, "list_of_orders": [{"order": "spins opposed in half of the Gd–Gd pairs at 5.97 Å, all at 6.23 Å and all at 7.20 Å", "energy_meV_per_magnetic_atom": -0.1}, {"order": "spins opposed in half of the Gd–Gd pairs at 5.97 Å, all at 6.23 Å and half at 7.20 Å", "energy_meV_per_magnetic_atom": 0.0}, {"order": "spins opposed in half of the Gd–Gd pairs at 5.97 Å, none at 6.23 Å and all at 7.20 Å", "energy_meV_per_magnetic_atom": 0.0}, {"order": "parallel spins", "energy_meV_per_magnetic_atom": 0}, {"order": "spins opposed in all of the Gd–Gd pairs at 5.97 Å, none at 6.23 Å and none at 7.20 Å", "energy_meV_per_magnetic_atom": 0.1}]}, "structure": {"cell": {"a": 7.203, "c": 6.23}, "sites": [["Na", "2a", 0, 0, 0], ["Gd", "2c", 0, 0.5, 0.25], ["Cr", "2b", 0, 0, 0.5], ["Cr", "2d", 0, 0.5, 0.75], ["O", "8i", 0.1841, 0, 0.6545], ["O", "8i", 0.3226, 0, 0.0849]], "relaxed_in": "r²SCAN", "starting_structure": "a calculated one, made by putting other elements into a structure from the Materials Project or the Crystallography Open Database and relaxing it with the learned potential PET-OMat"}, "ground_state": {"method": "r²SCAN", "program": "dft", "energy_above_hull_meV_per_atom": 0}, "notes_on_the_results": {"notes": ["By their coarse meshes of k-points, the list's energies can be several meV off.", "The lowest orders that were compared lie within 1 meV per magnetic atom of each other, so in this method the crystal would order only below about 10 K, if at all, unless other pairs of spins couple more strongly.", "The magnetic order is undecided, since the lowest states are too close to rank with confidence. One of them has opposed spins and no net moment, and the values are for another.", "No state is clearly lower than this one, of those found from five collinear starts. The list's distances and energies, per Gd, are from rougher runs with fewer k-points, on the structure relaxed from parallel spins. With the full k-points, and relaxed only where that promised a gain, the best other state lies 0.1 meV per Gd lower. That is so slight that parallel spins are shown by convention."]}}